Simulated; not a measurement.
{"formula": "DyMoO4Br", "space_group": "P-1", "property": "effective masses", "method": {"name": "r²SCAN without spin–orbit coupling or phonons, as the bare bands' conductivity masses, averaged over each edge's carriers at 300 K", "program": "Our DFT code and BoltzTraP2 26.3.1", "known_error": "We have no test with 4f electrons in the core, and in our tests against HSE06 with spin–orbit coupling, r²SCAN's mean masses were 8% off for the electrons of 12 semiconductors and 13% off for the holes of nine, which were mostly too light."}, "notes": ["A carrier's mass is the harmonic mean over directions.", "The distance to the next band is the least at one k-point, among the states within 0.1 eV of the edge.", "Real 4f levels, which are left out, can lie within the gap, and then take the place of a band edge.", "Values are capped at 50 mₑ. A heavier mass is only rough, and the interpolation's noise can make it far too light.", "Coordinates of k are in the reciprocal axes of the conventional cell.", "The remaining notes are on the crystal's structure and ground state.", "Dy is calculated as trivalent, with its 4f electrons held in the core, so their moment and levels are left out. Its PAW file is pslibrary's, regenerated with an added f projector that was set by agreement with VASP.", "The gap in r²SCAN is usually too narrow, but the 4f levels that are left out, above all Pr's and Tb's, can really lie inside a wide gap, and make the real one narrower still."], "caution": "The crystal's structure or ground state is in some doubt; see the notes after the results.", "structure": {"cell": {"a": 6.895, "b": 7.209, "c": 10.859, "alpha": 103.78, "beta": 107.73, "gamma": 94.25}, "sites": [["Dy", "2i", 0.1171, 0.3406, 0.2334], ["Dy", "2i", 0.157, 0.1112, 0.7321], ["Mo", "2i", 0.2279, 0.8151, 0.1335], ["Mo", "2i", 0.2723, 0.5898, 0.6269], ["O", "2i", 0.0956, 0.0127, 0.1814], ["O", "2i", 0.134, 0.639, 0.1997], ["O", "2i", 0.1563, 0.7855, 0.702], ["O", "2i", 0.1611, 0.7326, 0.9589], ["O", "2i", 0.1679, 0.5065, 0.4503], ["O", "2i", 0.2246, 0.4043, 0.6983], ["O", "2i", 0.462, 0.3462, 0.3311], ["O", "2i", 0.5046, 0.1205, 0.7946], ["Br", "2i", 0.2391, 0.0005, 0.4799], ["Br", "2i", 0.3136, 0.284, 0.0195]], "relaxed_in": "r²SCAN", "starting_structure": "a calculated one from the Materials Project"}, "values": {"electron_mass_mₑ": 1.8, "electron_masses_by_direction_mₑ": {"at 6° from [1−11]": 1.5, "at 16° from [110]": 2.0, "at 18° from [1−1−1]": 2.1}, "electron_density_of_states_mass_mₑ": 1.7, "effective_density_of_conduction_states_at_300_K_per_cm3": 5.7e+19, "conduction_bottom_at": "zone-boundary point k = (0.5, 0, −0.5)", "distance_to_the_next_conduction_band_eV": 0.18, "hole_mass_mₑ": 1.1, "hole_masses_by_direction_mₑ": {"along a": 0.38, "at 5° from b": "over 50", "normal to the ab plane": "over 50"}, "hole_density_of_states_mass_mₑ": 5.6, "effective_density_of_valence_states_at_300_K_per_cm3": 3.3e+20, "valence_top_at": "zone-boundary point k = (0, 0.5, −0.5)", "distance_to_the_next_valence_band_eV": 0.6}, "ground_state": {"method": "r²SCAN", "program": "our DFT code", "energy_above_hull_meV_per_atom": 0, "magnetic_order_without_4f_moments": "none"}, "notes_on_the_results": {"notes": ["Holes, whose edge lies at the zone-boundary point k = (0, 0.5, −0.5): 0.38 mₑ along a, 440 at 5° from b and 2500 normal to the ab plane, with a harmonic mean of 1.14. Their density-of-states mass, with all bands and valleys, is 5.60 mₑ. At the edge's own wavevector, the next band lies 0.76 eV lower. Among the states within 0.1 eV of the edge, that vertical distance falls to about 0.60 eV.", "The remaining notes are on the crystal's structure and ground state.", "Learned potentials relaxed some other structures of this formula and put them higher, and DFT didn't calculate them, so one may still be lower."]}, "run_times": {"this_property": ["Our DFT code, r²SCAN single point with band energies, 5 runs (28 atoms, 24 k-points): from 17 s (bands at 61 k-points) to 68 s (bands at 320 k-points) on 16 vCPUs (AMD EPYC), summing to 3.6 min.", "BoltzTraP2, band interpolation and Boltzmann transport (28 atoms, 6 bands, 586 irreducible k-points): 6 s on 4 vCPUs (Intel Xeon).", "Together these used 57 vCPU-minutes."]}}